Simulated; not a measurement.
{"fragment": "CF2O", "formula": "COF2", "face": "Ir(211)", "about": "Part of a network of reactions for the thermal atomic layer deposition of Ir on itself. The slab was cut from the crystal at rev-vdW-DF2's lattice (a = 3.859 Å), and is 8.5 Å thick, with its lowest 50% of atoms held. It has (111) terraces three atoms wide, between (100) steps. In rev-vdW-DF2's tests of this slab with Cl, CO and an adatom, a finer k-mesh than the energies' moved an energy of adsorption by up to 0.008 eV (0.4%), a wider cell (where the site was the same) by 0.009 eV (0.5%), and more held layers by 0.02 eV (1.2%), where the percentages are of those energies' mean size.", "method": "Plane-wave PAW DFT. rev-vdW-DF2 made the structures and vibrations, from starts that learned potentials proposed, and r²SCAN+rVV10, optB88-vdW and RPBE are single points on those structures. optB88-vdW is close kin to rev-vdW-DF2, so their agreement shows little, and RPBE has no dispersion, so it binds large fragments too weakly. A star marks what is adsorbed. Each fragment is alone in its cell on a clean face, where a film that grows is crowded and rough. Energies are electronic, with no zero-point energy unless they say so. The slab is Ir72, with its lowest 36 atoms held, in a cell of 1.09 nm² by 25 Å, with a dipole correction. Its k-mesh is 2×2 shifted for structures and 3×3 shifted for energies, which are extrapolated from a Gaussian smearing of 0.2 eV. Each energy had a search for lower electronic states. rev-vdW-DF2's also tested for a magnet, and the other methods have spin only where it found one. Free molecules and solids were relaxed in rev-vdW-DF2 too, in cells and meshes of their own, and each method has one cutoff for them and the slab. Atoms count as bonded within 1.22 times the sum of their covalent radii plus 0.1 Å, and hollows of different stacking aren't told apart. Wavenumbers are with the slab held still, so by the reduced mass the stretch of a bond to one of its atoms is too low, by up to about half where that atom is much the lighter.", "search": "The learned potential PET-MAD relaxed 112 starts, which were made by docking it at random sites. It then tried 64 changes to the lowest. Another learned potential relaxed 144 more starts. DFT relaxed 3 of the proposed structures.", "known_errors": ["Against 9 binding energies of H, O and small molecules on Ru, Rh and Ir, derived from measurements, the mean absolute error was 0.33 eV (29% of the mean size) in rev-vdW-DF2, 0.49 (43%) in r²SCAN+rVV10, 0.33 (29%) in optB88-vdW and 0.29 (25%) in RPBE. In rev-vdW-DF2, all of them were too strong. RPBE's error is mostly that of NH₃ and two alkanes, which it binds too weakly or not at all. In rev-vdW-DF2, 7 differences between them of over 0.2 eV (0.61 on average) were 25% off, and 100% had the right sign. So rev-vdW-DF2 missed our pass mark (0.2 eV and 25%, with differences under 50% off and 85% right in sign). Trends between faces are barely tested. No measured case had a halogen, a precursor or a large ligand, or was on Mo or a compound.", "A random 75 early fragments were searched again, about three times as hard and from another seed. In rev-vdW-DF2 that found a state over 0.1 eV lower (3% of a mean formation energy) in 6 of them, by at most 0.8 eV. The larger ones among them had had about 50 to 65 starts on PET-MAD, where later ones have 112."], "first_starts_that_became_something_else_on_PET-MAD": {"CFO* + F*": 16, "CO* + 2 F*": 1}, "adsorption_energy_eV": {"reaction": "CF2O(g) → CF2O*", "rev-vdW-DF2": -1.09, "r²SCAN+rVV10": -1.32, "optB88-vdW": -1.11, "RPBE": -0.43, "range": "0.89 eV, 90% of their mean size (0.23 eV without RPBE)", "signs": "agree"}, "formation_energy_eV": {"reaction": "H2O(g) + CH4(g) + 2 HF(g) → CF2O* + 4 H2(g)", "rev-vdW-DF2": 1.68, "r²SCAN+rVV10": 1.68, "optB88-vdW": 1.57, "RPBE": 2.57, "range": "1.00 eV, 53% of their mean size (0.11 eV without RPBE)", "signs": "agree"}, "desorption": {"about": "Whole, by detailed balance with an ideal gas, assuming that every collision sticks with no barrier, on 15 sites a nm². It may react sooner. The adsorbate's atoms vibrate harmonically on a rigid slab, with imaginary modes and those under 50 cm⁻¹ raised to that, which understates the entropy of what is loosely bound.", "°C": [200, 300, 400], "rev-vdW-DF2_zero_point_change_on_adsorbing_eV": -0.01, "free_energy_of_adsorption_at_10_Pa_eV": {"rev-vdW-DF2": [0.16, 0.42, 0.67], "r²SCAN+rVV10": [-0.08, 0.18, 0.43], "optB88-vdW": [0.14, 0.39, 0.64], "RPBE": [0.82, 1.07, 1.33]}, "log10_rate_constant_per_s": {"rev-vdW-DF2": [5.7, 7.6, 8.9], "r²SCAN+rVV10": [3.2, 5.5, 7.2], "optB88-vdW": [5.4, 7.4, 8.7], "RPBE": [12.7, 13.4, 13.9], "range": [9.5, 7.9, 6.7], "range_without_RPBE": [2.5, 2.1, 1.7]}}, "in_rev-vdW-DF2": {"bonded": "O to 1 Ir; C to 1 Ir", "bonds_to_the_slab_Å": {"O1–Ir(s)": [1.99], "C2–Ir(s)": [2.09]}, "own_bonds_Å": {"O1–C2": 1.35, "C2–F3": 1.38, "C2–F4": 1.37}, "bader_charge_e": -0.61, "bader_charges_e": {"O1": -0.94, "C2": 1.55, "F3": -0.6, "F4": -0.62}, "work_function_eV": {"clean": 5.53, "with_it": 6.11}, "d_band_centre_of_the_bonded_atoms_when_clean_eV": -1.9, "largest_move_of_a_slab_atom_Å": 0.07, "wavenumbers_cm-1": "37 76 130 176 215 397 498 528 756 909 958 1014", "poses_and_their_eV_above_it_on_the_structures_mesh": [["O to 1 Ir; C to 1 Ir", 0.0], ["O to 2 Ir; C to 1 Ir", 0.3]], "structure_Å": "O1 0.00 0.00 1.86; C2 1.04 -0.87 1.89; F3 0.83 -1.84 2.85; F4 2.19 -0.21 2.27; Ir(s) -0.84 -0.10 0.07; Ir(s) 1.25 -1.84 0.05"}, "run_times": ["a search for a fragment's poses with the learned potential PET-MAD (76 atoms): 748 s on 16 vCPUs (Intel Xeon).", "relaxations with a learned potential, and not DFT (76 atoms): 22 s on one shared H100.", "rev-vdW-DF2 relaxation of a slab, 4 runs (72 to 76 atoms): 37 to 243 s each on 16 vCPUs (AMD EPYC, Intel Xeon).", "rev-vdW-DF2 single point on a slab, with a search for lower electronic states, 3 runs (72 to 76 atoms): 23 to 482 s each on 16 vCPUs (AMD EPYC, Intel Xeon).", "r²SCAN+rVV10 single point on a slab, with a search for lower electronic states, 2 runs (72 to 76 atoms): 120 to 500 s each on 16 vCPUs (AMD EPYC, Intel Xeon).", "optB88-vdW single point on a slab, with a search for lower electronic states, 2 runs (72 to 76 atoms): 48 to 80 s each on 16 vCPUs (AMD EPYC).", "RPBE single point on a slab, with a search for lower electronic states, 2 runs (72 to 76 atoms): 37 to 145 s each on 16 vCPUs (AMD EPYC, Intel Xeon).", "rev-vdW-DF2 force constants of an adsorbate by finite differences in the DFT code (76 atoms): 602 s on 16 vCPUs (Intel Xeon)."]}